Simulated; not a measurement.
{"material": "amorphous As₃₁Te₅₃Se₁₆", "family": "selector and phase-change alloys", "design": {"base": "Te", "second": "As", "second_percent": 31, "third": "Se", "third_percent": 16, "fourth": null, "fourth_percent": 0}, "nominal_atomic_percent": {"As": 31.0, "Se": 16.0, "Te": 53.0}, "method": "One cell of this glass, which learned potentials quenched from the melt and DFT then relaxed. One cell's values scatter about the glass's. The melts were cooled under a load, which was chosen to bring six trial glasses near their measured densities. So fast a quench leaves more disorder than a real glass has, and the composition may really crystallise or unmix. VASP then calculated the cells in r²SCAN+rVV10 at one k-point, without spin. A cell counts as relaxed if no force is over 0.15 eV/Å. A learned potential proposes how the ions follow a strain or a field, and directions in which it slides are pinned. That can leave one cell's modulus a fifth too high. The moduli are Voigt's averages, an upper bound. Neighbours are counted within 0.4 Å of the sum of their covalent radii but not across four-membered rings, and their means are over the atoms. The mean bond length averages each kind of bond's median. The formation energy is from the elements' crystals and molecules, whose runs had their own cutoff and k-meshes, with no correction. The electrons' responses are plain r²SCAN's. The spectrum is of independent electrons on a finer mesh, with the empty bands raised by HSE06's shift. Tauc's line is fitted where α is 100,000 to 400,000 per cm. The index is at 1550 nm, from that spectrum alone. The index leaves out the defects' absorption, below the Tauc gap or under 0.25 eV in r²SCAN. A nearly gapless cell's index can be a fifth from the others'.", "check_against_measurements": {"summary": "Against measurements on chalcogenide films and glasses, this method's mean error, and its root-mean-square error in a change, were: density 3% low and 4% (32 cases, and 1 with no value); Young's modulus 14% low and 20% (32 cases); index 7% high and 11% (18 cases); dielectric constant κ 4% high and 24% (8 cases, and 2 with no value); Tauc gap 22% low and 29% (27 cases). Over amorphous materials of all sorts, they were 1% high and 2% for 50 bond lengths, and 1% high and 13% for 53 coordination numbers. Between like materials the Tauc gap did no better than predicting no change. There were too few cases to judge dielectric constant κ. No formation energy or thermal conductivity was compared.", "properties": {"density": {"bar": "met", "least_change_taken_as_resolved": "10%"}, "Young's modulus": {"bar": "missed, with an error in a change of 20%, against a bar of 13% and 44% for predicting no change", "least_change_taken_as_resolved": "22%"}, "refractive index": {"bar": "missed, with an error in a change of 11%, against a bar of 3.5% and 22% for predicting no change", "least_change_taken_as_resolved": "13%"}, "mean bond length": {"bar": "missed, with an error in a change of 2.7% among films, against a bar of 2% and 22% for predicting no change", "least_change_taken_as_resolved": "4%"}, "mean coordination number": {"bar": "missed, with an error in a change of 13% (15% among films), against a bar of 10% and 69% for predicting no change", "least_change_taken_as_resolved": "17%"}}, "failed": {"Tauc gap, between like materials": "an error in a change of 29%, against a bar of 9% and 24% for predicting no change"}}, "atoms_in_the_cell": {"As": 30, "Se": 16, "Te": 52}, "density_g_per_cm3": 5.264, "youngs_modulus_gpa": 16.799, "mean_coordination": 2.429, "mean_bond_length_angstrom": 2.656, "formation_energy_ev_per_atom": 0.097, "refractive_index": 4.419, "tauc_gap_ev": 0.689, "bulk_modulus_gpa": 14.626, "shear_modulus_gpa": 6.419, "hse06_gap_between_levels_at_gamma_ev": 0.325, "failures": ["It gave no response to a field. Its gap in r²SCAN is under 0.25 eV, which is too narrow for a finite field."], "structure_from_the_learned_potential": {"cubic_cell_side_angstrom": 14.626, "positions_angstrom": {"As": [[3.314, 7.631, 14.546], [11.177, 3.03, 4.801], [4.06, 4.305, 3.132], [0.387, 11.021, 9.493], [10.61, 13.262, 13.58], [8.988, 13.603, 5.844], [13.47, 3.809, 4.277], [1.831, 5.26, 3.805], [3.707, 12.206, 7.206], [13.96, 8.971, 6.742], [13.093, 6.489, 10.76], [6.532, 8.871, 12.61], [0.774, 6.94, 6.968], [10.741, 7.142, 11.453], [9.807, 5.303, 10.075], [4.539, 8.852, 7.831], [9.743, 12.915, 2.404], [8.103, 0.795, 9.128], [3.305, 2.081, 2.22], [5.77, 7.444, 9.519], [1.029, 11.005, 13.386], [14.464, 9.286, 2.064], [13.961, 8.744, 9.254], [6.836, 9.189, 6.88], [13.015, 12.546, 9.445], [8.932, 7.238, 0.36], [5.26, 10.405, 3.788], [9.861, 11.867, 7.461], [12.957, 8.952, 0.097], [3.482, 4.735, 10.747]], "Se": [[1.752, 3.532, 9.59], [13.275, 11.199, 13.799], [1.711, 10.39, 1.015], [1.109, 5.98, 1.664], [7.457, 7.007, 7.792], [10.632, 5.81, 14.122], [4.369, 10.838, 9.09], [12.225, 12.18, 7.218], [4.26, 5.419, 8.643], [6.279, 8.368, 4.683], [1.505, 7.629, 9.183], [9.479, 0.968, 7.111], [10.855, 13.847, 4.386], [7.047, 9.64, 10.467], [0.905, 10.766, 7.147], [9.534, 0.644, 14.115]], "Te": [[4.164, 12.679, 14.423], [4.464, 3.682, 5.615], [5.257, 2.702, 11.271], [4.468, 14.487, 8.249], [10.213, 5.215, 5.848], [7.703, 2.321, 3.592], [5.046, 1.62, 0.33], [10.056, 9.914, 5.71], [5.658, 7.958, 1.224], [3.01, 5.001, 0.106], [2.669, 10.046, 4.272], [5.222, 12.862, 11.777], [2.776, 12.835, 2.832], [0.333, 2.081, 0.85], [0.249, 2.597, 11.424], [9.396, 9.565, 13.681], [0.712, 13.891, 6.121], [8.636, 10.617, 3.28], [7.554, 4.301, 5.745], [5.889, 12.153, 5.71], [0.217, 0.024, 8.714], [13.265, 6.424, 4.483], [12.245, 6.015, 1.767], [13.376, 13.199, 1.456], [12.132, 4.964, 8.826], [1.949, 1.826, 5.767], [10.447, 1.544, 10.047], [7.36, 0.054, 12.529], [1.641, 13.617, 13.626], [3.847, 8.422, 12.104], [2.931, 7.283, 5.369], [10.024, 3.354, 2.464], [9.873, 3.417, 11.948], [6.073, 4.174, 13.863], [4.222, 0.32, 4.03], [11.453, 10.605, 10.94], [12.91, 14.369, 12.488], [6.65, 5.463, 1.91], [7.35, 13.96, 2.361], [7.764, 11.456, 0.411], [12.606, 2.052, 13.977], [14.197, 5.058, 12.721], [14.149, 0.765, 3.12], [0.117, 7.975, 13.095], [9.214, 12.613, 11.411], [14.344, 3.263, 6.674], [6.747, 3.122, 8.898], [7.387, 6.368, 12.252], [10.354, 8.728, 9.281], [2.855, 14.025, 10.518], [10.35, 7.992, 2.589], [13.131, 11.192, 3.319]]}}, "structure_relaxed_by_dft": {"cubic_cell_side_angstrom": 14.737, "positions_angstrom": {"As": [[3.318, 7.35, 14.393], [11.155, 3.318, 5.054], [4.134, 4.446, 3.203], [0.174, 10.961, 9.661], [10.703, 13.425, 13.427], [9.003, 13.426, 5.801], [13.564, 3.745, 4.624], [1.555, 5.595, 3.791], [3.811, 12.097, 7.264], [13.973, 8.942, 6.912], [13.217, 6.222, 11.394], [6.881, 8.679, 12.629], [0.969, 7.12, 7.03], [10.995, 7.33, 11.728], [9.391, 5.733, 10.644], [4.778, 8.852, 7.866], [10.009, 13.056, 2.487], [8.177, 0.828, 9.079], [3.314, 2.211, 2.281], [6.138, 7.463, 9.44], [1.276, 11.041, 13.289], [14.606, 9.229, 1.691], [14.122, 8.576, 9.399], [6.947, 9.295, 6.686], [12.943, 12.554, 9.957], [9.045, 7.33, 0.746], [5.218, 10.533, 3.635], [9.964, 12.004, 7.64], [13.119, 9.151, 14.383], [3.657, 5.123, 10.952]], "Se": [[1.293, 4.678, 10.29], [13.647, 11.357, 13.552], [1.823, 10.32, 0.838], [1.067, 6.03, 1.507], [7.697, 7.116, 7.544], [10.585, 5.813, 14.368], [4.74, 10.872, 9.127], [12.074, 13.138, 7.778], [4.292, 5.349, 8.734], [6.282, 8.5, 4.499], [1.833, 7.941, 9.088], [8.425, 0.876, 6.666], [10.967, 14.036, 4.511], [7.506, 9.375, 10.465], [0.504, 10.986, 7.294], [9.421, 0.435, 14.331]], "Te": [[4.441, 12.536, 14.441], [4.755, 3.67, 5.64], [4.998, 2.174, 11.311], [4.699, 14.427, 8.137], [10.439, 5.711, 5.826], [7.717, 2.69, 3.612], [5.167, 1.41, 0.607], [10.426, 10.1, 5.861], [5.413, 7.715, 1.17], [2.892, 4.789, 0.017], [2.637, 10.374, 4.25], [5.842, 12.806, 12.019], [2.852, 12.972, 2.664], [0.403, 1.871, 1.138], [0.39, 2.825, 11.752], [9.132, 9.454, 13.907], [0.925, 14.253, 6.456], [8.961, 10.723, 3.366], [7.436, 4.582, 5.767], [5.881, 12.21, 5.596], [0.606, 14.557, 9.173], [13.691, 6.381, 4.407], [12.4, 5.983, 1.663], [13.644, 13.37, 1.513], [11.818, 5.743, 8.258], [1.821, 2.131, 6.08], [10.47, 2.111, 9.317], [7.234, 0.497, 12.623], [1.946, 13.574, 13.596], [3.874, 7.725, 11.803], [2.876, 7.531, 5.215], [10.162, 3.864, 2.673], [9.99, 3.38, 11.69], [5.782, 3.648, 13.791], [4.191, 0.341, 3.984], [11.146, 10.841, 10.96], [12.786, 0.135, 12.337], [6.444, 5.156, 2.081], [7.534, 13.941, 2.567], [7.757, 11.713, 0.677], [12.499, 1.619, 14.697], [13.395, 4.393, 13.361], [14.316, 0.572, 3.462], [0.058, 7.785, 12.826], [9.337, 12.925, 11.248], [14.31, 3.436, 7.086], [6.522, 2.963, 9.071], [7.51, 6.084, 12.56], [11.047, 8.412, 9.175], [3.238, 13.987, 10.485], [10.754, 8.291, 2.564], [13.344, 11.117, 3.08]]}}, "run_times": ["melt and quench on a learned NEP in LAMMPS, and an anneal on PET-MAD-S 1.6, 6 runs (98 to 102 atoms): 668 to 723 s each on 4 vCPUs (Intel Xeon).", "r²SCAN+rVV10 relaxation in VASP, 6 runs (98 to 102 atoms): 1,027 to 2,093 s each on 16 vCPUs (AMD EPYC, Intel Xeon).", "a step, with no result, 4 runs: 88 to 158 s each on 16 vCPUs (AMD EPYC).", "r²SCAN+rVV10 elastic constants in VASP, 6 runs (98 to 102 atoms): 894 to 2,046 s each on 16 vCPUs (AMD EPYC, Intel Xeon).", "HSE06 levels in VASP, 4 runs (98 to 102 atoms): 189 to 269 s each on 16 vCPUs (AMD EPYC, Intel Xeon).", "r²SCAN optical spectrum in VASP, 4 runs (98 to 102 atoms): 376 to 1,090 s each on 16 vCPUs (AMD EPYC, Intel Xeon)."]}